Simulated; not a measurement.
{"formula": "Mn(C4H4N2)2(SeCN)2", "space_group": "C2/m", "property": "band gap and magnetic moments under pressure", "method": {"name": "r²SCAN+rVV10, from cells of slightly less and more volume with the shape and atoms relaxed, at 0 K", "program": "dft", "known_error": "In our tests of r²SCAN on nine mostly stiff crystals without moments, the gap's dE/d ln V was on average 1.0 eV from the measured one and its dE/dP 7 meV per GPa, though a soft crystal's error per GPa can be many times that, and those tests say nothing of a magnet's slopes."}, "notes": ["Its molecules, chains or layers are only weakly bound to one another, so the modulus, and any slope per GPa, is rough.", "The remaining notes are on the crystal's structure and ground state.", "Without a U, the gap in r²SCAN+rVV10 of a compound with moments on an open d shell can be several times too narrow.", "r²SCAN+rVV10 can choose the wrong magnetic order, or give one to a crystal that really has none."], "caution": "Some of these results are doubtful; see the notes after them.", "values": {"gap_slope_with_pressure_meV_per_GPa": -148, "gap_slope_with_log_volume_eV": 2.25, "least_direct_gap_slope_with_log_volume_eV": 2.29, "log_moment_slope_with_log_volume": -0.03, "hydrostatic_bulk_modulus_GPa": 15.2}, "structure": {"cell": {"a": 10.308, "b": 10.465, "c": 6.937, "beta": 116.27}, "sites": [["Mn", "2a", 0, 0, 0], ["C", "4i", 0.2017, 0, 0.5041], ["C", "8j", 0.1186, 0.2329, 0.839], ["C", "8j", 0.2113, 0.3257, 0.829], ["N", "4i", 0.0956, 0, 0.3402], ["N", "8j", 0.157, 0.1568, 0.01], ["H", "8j", 0.0119, 0.2187, 0.7079], ["H", "8j", 0.1785, 0.3861, 0.6883], ["Se", "4i", 0.3677, 0, 0.7403]], "relaxed_in": "r²SCAN+rVV10", "starting_structure": "a measured one from the Crystallography Open Database"}, "ground_state": {"method": "r²SCAN+rVV10", "program": "dft", "energy_above_hull_meV_per_atom": 265, "band_gap_eV": 1.16, "magnetic_order": "antiferromagnetic"}, "notes_on_the_results": {"notes": ["With 2% less and more volume (steps of 0.02 in ln V), and the shape and atoms relaxed, in the same magnetic order, the pressure changes by +0.33 and −0.27 GPa, which is a bulk modulus of 15.2 GPa. Each 1% of volume changes a by 0.13%, b by 0.23% and c by 0.75%, and the angles too.", "The r²SCAN+rVV10 gap changes by −46 meV when squeezed and by +44 meV when stretched, so dE/d ln V is 2.25 eV and dE/dP is −148.3 meV per GPa.", "The least direct gap changes by −47 meV when squeezed and by +44 meV when stretched, so its dE/d ln V is 2.29 eV and its dE/dP is −151.0 meV per GPa.", "The integral of the spin density's size, which is 0.19 μB per atom, changes by +0.07% when squeezed and by −0.06% when stretched, so d ln m/d ln V is −0.03.", "Its elastic constants didn't settle whether the structure is mechanically stable, and these results are for it with its symmetry kept.", "The remaining notes are on the crystal's structure and ground state.", "Its volume ends 5% smaller than in the measured structure from which it began. The calculation leaves out thermal and zero-point expansion."]}, "run_times": {"this_property": ["r²SCAN+rVV10 relaxation in a fixed cell, 9 runs (54 atoms, 60 k-points, spin-polarised): from 34 s (1 step) to 88 s (7 steps) on 16 vCPUs (AMD EPYC), summing to 9.1 min.", "r²SCAN+rVV10 single point with band energies, 3 runs (54 atoms, 60 k-points, spin-polarised): from 35 s to 46 s (both of those: bands at 26 k-points) on 16 vCPUs (AMD EPYC), summing to 2.0 min.", "Together these used 3.0 vCPU-hours."]}}